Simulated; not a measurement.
{"subject": "Segregation of Zn to the coincidence interface of Ru(0001) with Ti-terminated TiN(111)", "series": ["Guests at the coincidence interface of Ru(0001) with Ti-terminated TiN(111), in which the guest changes", "Zn at the interfaces of Ru (hcp), in which the other material or the faces that meet changes"], "method": "Plane-wave PAW r²SCAN, at a cutoff of 510 eV, with no spin–orbit coupling, zero-point energy or entropy. The periodic cell has 187 sites and one guest for every 1.01 nm² of the interface, 10.8 Å from its images. Its size is fixed, and its second interface, whose atoms are held, is 12.9 Å away across the Ru. The learned potential PET-MAD proposed forms at the interface from 27 starts. r²SCAN relaxed 7 of those forms, mostly the likeliest to be lowest. The perfect crystal, in a cell of 96 sites, was searched likewise. The starts had the guest both on sites and in holes, and an atom that it replaces goes to the perfect crystal. A guest beside a vacancy wasn't tried, and a large one may lie lower there. Nor was it tried on the sites of the TiN or inside that, where it may lie lower. Relaxations ran to 0.015 eV/Å, looser than the program's default, on 4 k-points with a Gaussian smearing of 0.25 eV. Each energy is a single point on 25 k-points, at a smearing of 0.15 eV, with a search for lower electronic states, extrapolated to no smearing. In those the program solves a few k-points and interpolates to the rest, which isn't its default, and the search's trials take a coarser mesh. The other cells' meshes are about as dense. The other methods are such single points on r²SCAN's lowest structures, scaled to their own volume of Ru: PBEsol (480 eV, lengths × 0.9954) and RPBE (480 eV, lengths × 1.0116). Neighbours are an element's atoms up to 1.25 times as far as its nearest. A segregation energy is a form's energy less that of the guest's lowest form in the perfect crystal, so a negative one means that the interface binds it. Whether the guest would dissolve or precipitate isn't tested.", "known_errors": "In our tests on 6 cases at interfaces, twice the area moved the lowest segregation energy by 0.04 eV on average (8% of the mean size, and at most 0.11 eV), and the change in the work of separation by 0.07 eV on average (8% of the mean size, and at most 0.18 eV). Harder searches on other potentials found a form over 0.05 eV lower, in the bulk or at the interface, in none of 20 random cases, and on the faces in 4 of 20. None of those tests had a compound wire or SiO2. ", "lab_check": "Too few measurements could be compared to pass or fail our segregation energies at interfaces. Against the only one, a loosely measured enthalpy at Al's interface with Al₂O₃, r²SCAN bound the guest too weakly, by 57% of the measured size.", "clean_interface": {"method": "r²SCAN", "surface_cells_of_wire_and_partner": [16, 13], "angle_between_their_shortest_lattice_vectors_deg": 13.9, "wire_strain_percent": 0, "partner_principal_strains_percent": [0.3, 0.3], "wire_thickness_A": 12.9, "partner_thickness_A": 9.5, "wire_atoms_in_a_full_layer": 16, "wire_atoms_added_at_the_interface": 0, "wires_outer_layers": [{"atoms": 16, "spacing_from_the_partners_first_layer_A": 2.24}], "pairs_across_the_interface": {"Ru-N": {"shortest_A": 3.45}, "Ru-Ti": {"shortest_A": 2.41, "within_3.67_A": {"pairs_per_nm2": 53.3, "mean_A": 2.99}}}, "work_of_separation_J_m2": 5.19, "work_of_parting_one_layer_within_the_wire_J_m2": 4.95, "found_by": "learned potentials' searches over translations and the number of the wire's atoms, with the lowest forms relaxed in r²SCAN. The orientation and termination were chosen, and the interface was kept sharp."}, "in_the_perfect_crystal": [{"form": "in place of Ru", "r²SCAN": {"site_without_the_guest": {"neighbours": "12 Ru at a mean 2.67 Å", "Voronoi_volume_A3": 13.5}, "guest_to_neighbours_A": {"Ru": [2.66, 2.67, 2.67, 2.67, 2.67, 2.67, 2.72, 2.72, 2.72, 2.72, 2.72, 2.72]}, "guest_Voronoi_volume_A3": 13.8, "largest_move_of_the_host_A": 0.03, "guest_Bader_charge_e": 0.32, "guest_Hirshfeld_moment_muB": 0.0}, "PBEsol": {"guest_Hirshfeld_moment_muB": 0.0}, "RPBE": {"guest_Hirshfeld_moment_muB": 0.0}}], "at_the_interface": [{"form": "in place of Ru, 1.2 Å from the plane", "such_places_per_nm2": 2.96, "r²SCAN": {"site_without_the_guest": {"neighbours": "1 Ti at a mean 2.41 Å and 9 Ru at a mean 2.66 Å", "Voronoi_volume_A3": 14.1}, "guest_to_neighbours_A": {"Ti": [2.51], "Ru": [2.54, 2.57, 2.62, 2.67, 2.68, 2.7, 2.71, 2.72, 2.78]}, "guest_Voronoi_volume_A3": 14.3, "largest_move_of_the_host_A": 0.06, "guest_Bader_charge_e": 0.03, "guest_Hirshfeld_moment_muB": 0.0}, "PBEsol": {"guest_Hirshfeld_moment_muB": 0.0}, "RPBE": {"guest_Hirshfeld_moment_muB": 0.0}}, {"form": "in place of Ru, 1.1 Å from the plane", "such_places_per_nm2": 2.96, "r²SCAN": {"site_without_the_guest": {"neighbours": "9 Ru at a mean 2.70 Å, 3 Ti at a mean 2.80 Å and 3 N at a mean 3.81 Å", "Voronoi_volume_A3": 14.2}, "guest_to_neighbours_A": {"Ru": [2.65, 2.67, 2.68, 2.72, 2.73, 2.74, 2.76, 2.77, 2.83], "Ti": [2.73, 2.74, 3.01], "N": [3.65, 3.87, 3.92]}, "guest_Voronoi_volume_A3": 14.7, "largest_move_of_the_host_A": 0.06, "guest_Bader_charge_e": -0.05, "guest_Hirshfeld_moment_muB": 0.0}}, {"form": "in place of Ru, 1.1 Å from the plane (the roomiest site)", "such_places_per_nm2": 2.96, "r²SCAN": {"site_without_the_guest": {"neighbours": "2 Ti at a mean 2.71 Å, 9 Ru at a mean 2.69 Å and 3 N at a mean 3.95 Å", "Voronoi_volume_A3": 14.3}, "guest_to_neighbours_A": {"Ru": [2.61, 2.63, 2.67, 2.68, 2.69, 2.72, 2.73, 2.8, 2.81], "Ti": [2.64, 2.88, 3.25], "N": [3.48, 4.17, 4.32]}, "guest_Voronoi_volume_A3": 14.6, "largest_move_of_the_host_A": 0.06, "guest_Bader_charge_e": 0.0, "guest_Hirshfeld_moment_muB": 0.0}}, {"form": "in place of Ru, 1.1 Å from the plane", "such_places_per_nm2": 0.99, "r²SCAN": {"site_without_the_guest": {"neighbours": "9 Ru at a mean 2.67 Å, 3 Ti at a mean 2.83 Å and 1 N at a mean 3.45 Å", "Voronoi_volume_A3": 14.0}, "guest_to_neighbours_A": {"Ru": [2.66, 2.66, 2.66, 2.67, 2.67, 2.67, 2.77, 2.77, 2.78], "Ti": [2.82, 2.83, 2.83], "N": [3.39]}, "guest_Voronoi_volume_A3": 14.4, "largest_move_of_the_host_A": 0.06, "guest_Bader_charge_e": -0.02, "guest_Hirshfeld_moment_muB": 0.0}}, {"form": "in place of Ru, 1.1 Å from the plane", "such_places_per_nm2": 2.96, "r²SCAN": {"site_without_the_guest": {"neighbours": "2 Ti at a mean 2.71 Å, 9 Ru at a mean 2.69 Å and 3 N at a mean 3.97 Å", "Voronoi_volume_A3": 14.2}, "guest_to_neighbours_A": {"Ru": [2.63, 2.63, 2.66, 2.67, 2.68, 2.7, 2.77, 2.78, 2.82], "Ti": [2.63, 2.91, 3.28], "N": [3.47, 4.12]}, "guest_Voronoi_volume_A3": 14.7, "largest_move_of_the_host_A": 0.06, "guest_Bader_charge_e": 0.02, "guest_Hirshfeld_moment_muB": 0.0}}, {"form": "in place of Ru, 1.1 Å from the plane", "such_places_per_nm2": 2.96, "r²SCAN": {"site_without_the_guest": {"neighbours": "1 Ti at a mean 2.45 Å and 9 Ru at a mean 2.70 Å", "Voronoi_volume_A3": 14.2}, "guest_to_neighbours_A": {"Ti": [2.58, 3.09, 3.13], "Ru": [2.58, 2.66, 2.66, 2.7, 2.72, 2.73, 2.74, 2.78, 2.84]}, "guest_Voronoi_volume_A3": 14.7, "largest_move_of_the_host_A": 0.08, "guest_Bader_charge_e": 0.0, "guest_Hirshfeld_moment_muB": 0.0}}, {"form": "in place of Ru, 3.3 Å from the plane (the tightest site)", "such_places_per_nm2": 2.96, "r²SCAN": {"site_without_the_guest": {"neighbours": "12 Ru at a mean 2.66 Å", "Voronoi_volume_A3": 13.3}, "guest_to_neighbours_A": {"Ru": [2.57, 2.61, 2.61, 2.66, 2.67, 2.7, 2.7, 2.7, 2.71, 2.73, 2.76, 2.76]}, "guest_Voronoi_volume_A3": 13.6, "largest_move_of_the_host_A": 0.11, "guest_Bader_charge_e": 0.34, "guest_Hirshfeld_moment_muB": 0.0}}], "cohesion": {"method": "The cell is parted between its two materials by 13 Å of vacuum, with a dipole correction, and relaxed. The change in the work of separation is the guest's energy on the faces less that in its lowest form at the interface (Rice and Wang's measure), so a positive one strengthens it and a negative one embrittles it. This is ideal brittle parting, with no plasticity, and it matters only as far as the guest gathers there. r²SCAN relaxed 3 of the potential's forms on the faces. The two materials stay joined at the cell's second interface.", "lab_check": "This sort missed its lab check, of the sign of a guest's effect on adhesion. With the guest in the lowest form that counted on either face, r²SCAN (in some cases r²SCAN+rVV10) had the right sign in 12 of 13 cases where it lowers a measured adhesion, and in 6 of 11 where it raises one (3 of 11 before we found values on oxides' faces unsound, and stopped counting them). With the guest kept on the wire's face those were 9 of 13 and 9 of 11. Most of the measurements are loose, and a bare face can be far more reactive than a real one.", "doubts": ["Some of these results are doubtful; see the notes after them."], "with_the_guest_on_the_face_of_the_wire": {"form": "in place of Ru, 0.2 Å beyond the outermost plane of the face of Ru", "r²SCAN": {"site_without_the_guest": {"neighbours": "9 Ru at a mean 2.66 Å"}, "guest_to_neighbours_A": {"Ru": [2.75, 2.75, 2.75, 2.75, 2.75, 2.75, 2.77, 2.77, 2.77]}, "largest_move_of_the_host_A": 0.04, "guest_Bader_charge_e": 0.24, "guest_Hirshfeld_moment_muB": 0.0, "change_in_work_function_eV": -0.05, "segregation_energy_eV": -1.26}, "PBEsol": {"guest_Hirshfeld_moment_muB": 0.0}, "RPBE": {"guest_Hirshfeld_moment_muB": 0.0}, "change_in_work_of_separation_eV_per_guest": {"r²SCAN": -0.73, "PBEsol": -0.7, "RPBE": -0.73}, "at_this_coverage": {"r²SCAN": {"J_m2": -0.12, "percent_of_the_clean_work": -2.2}}, "agreement": "The methods agree on the sign. In r²SCAN, PBEsol and RPBE it lowers the work of separation of the interface. They span 0.03 eV, or 4% of the largest."}, "with_the_guest_on_the_face_of_the_other_material": {"form": "added, 1.9 Å beyond the outermost plane of the face of TiN", "r²SCAN": {"guest_to_neighbours_A": {"Ti": [2.64, 2.64, 2.64], "N": [3.54, 3.54, 3.54]}, "largest_move_of_the_host_A": 0.03, "guest_Bader_charge_e": -0.58, "guest_Hirshfeld_moment_muB": 0.07, "change_in_work_function_eV": -0.28}, "PBEsol": {"guest_Hirshfeld_moment_muB": 0.01}, "RPBE": {"guest_Hirshfeld_moment_muB": 0.01}, "change_in_work_of_separation_eV_per_guest": {"r²SCAN": -0.21, "PBEsol": -0.27, "RPBE": -0.5}, "at_this_coverage": {"r²SCAN": {"J_m2": -0.03, "percent_of_the_clean_work": -0.6}}}, "notes_on_the_results": {"doubts": ["In r²SCAN, PBEsol and RPBE, on the faces, the cell without the guest is magnetic, and the guest can change its moments.", "The clean Ru parts more easily within itself, so this isn't where the joint would break, and its own atoms may also gain by staying on the other face."]}}, "structure": {"about": "The lowest form at the interface, relaxed in r²SCAN, in Å, from the guest outwards. The interface is normal to z.", "cell": [[10.817, 0.0, 0.0], [-5.409, 9.368, 0.0], [5.409, -3.123, 22.366]], "atoms": "Zn 0.00 0.00 0.00; Ti 0.16 -0.55 2.44; Ru 0.04 1.52 -2.04; Ru -1.33 -0.86 -2.03; Ru 1.37 -0.87 -2.06; Ru -2.67 -0.07 0.20; Ru -1.25 2.36 0.20; Ru 1.46 2.27 0.11; Ru 2.70 -0.15 0.08; Ru 1.28 -2.39 0.18; Ru -1.39 -2.40 0.18; Ti -2.00 1.68 2.40; Ti 0.87 2.47 2.42; Ru -2.64 1.50 -1.95; Ru 2.75 1.46 -2.00; N -0.30 1.18 3.53; Ru 0.01 -3.21 -1.95; Ti -2.78 -1.22 2.43; Ti 3.12 0.33 2.40; N -1.10 -1.68 3.57; N 1.84 -0.94 3.54; Ru 0.02 -0.06 -4.10; Ti -0.66 -3.39 2.38; Ti 2.27 -2.64 2.39; Ru -1.33 3.85 -1.96; Ru 1.40 3.82 -1.98; Ru -4.01 -0.85 -1.96; Ru -3.96 2.27 0.20; Ru -2.67 -3.21 -1.96; Ru 2.71 -3.19 -1.97; Ru 4.09 -0.87 -1.98; Ru 0.11 4.63 0.17; Ru 4.12 2.15 0.18; Ru 4.07 -2.42 0.17; N 2.61 1.98 3.55; N -3.21 0.47 3.60; Ru -1.33 2.29 -4.10; Ru -2.68 -0.06 -4.09; Ru 1.40 2.28 -4.11; Ru -1.32 -2.42 -4.10; Ru 2.75 -0.08 -4.11; Ru 1.38 -2.43 -4.10; Ti 1.38 0.74 4.75; Ti -1.53 0.01 4.77; Ti 0.57 -2.15 4.77; N 1.00 -3.83 3.57; Ru 2.74 4.58 0.16; Ru -2.70 4.66 0.19; N -2.37 3.36 3.57; Ru 5.44 -0.15 0.17; Ti -4.83 1.01 2.39; N 0.54 4.12 3.59; Ti 3.88 3.18 2.39; Ti -0.70 2.88 4.78; Ru -4.02 3.83 -1.94; Ru -5.35 1.48 -1.96; N 4.73 -0.22 3.58; Ti 5.16 -1.90 2.43; N 0.14 -0.47 6.00; Ti -2.35 -2.85 4.78; Ti 3.46 -1.42 4.76; Ti -4.02 3.86 2.40; N -1.95 -4.52 3.59; Ru -4.01 2.27 -4.07; N 3.91 -3.11 3.59; Ru 0.04 4.62 -4.07; Ru -4.02 -2.41 -4.08; Ru 4.09 -2.42 -4.08; Ti -3.63 2.17 4.78; Ti 2.22 3.63 4.77; Ru 0.03 1.51 -6.23; Ru 1.38 -0.86 -6.23; Ru -1.34 -0.84 -6.25; N 0.97 2.41 6.00; N -1.95 1.68 6.02; Ti 4.30 1.46 4.78; Ru 5.44 -3.19 -1.96; Ru -2.68 4.62 -4.08; N 3.05 0.26 6.00; Ru -5.37 -0.07 -4.08; N -2.78 -1.19 6.04; Ti 4.25 -4.79 2.39; N -5.29 2.68 3.57; N -0.68 -3.35 6.03; Ti -0.28 -5.01 4.78; N 2.23 -2.64 6.02; Ru -2.68 1.50 -6.24; Ti 2.65 -4.32 4.78; Ru 2.75 1.49 -6.22; Ru 0.02 -3.19 -6.24; Ru -5.40 4.56 0.19; Ru 6.79 -2.42 0.16; Ti -0.28 1.20 7.26; Ru -1.31 3.85 -6.25; Ru 1.40 3.86 -6.24; Ru -4.03 -0.85 -6.25; Ru -2.67 -3.18 -6.25; Ru 4.10 -0.87 -6.24; Ru 2.74 -3.20 -6.25; Ti 1.82 -0.95 7.26; Ti -1.11 -1.67 7.27; N -4.87 0.97 6.03; N 3.88 3.15 6.01; Ti -3.20 0.49 7.26; Ti 2.63 1.94 7.26; Ru -6.72 3.80 -1.97; Ti 6.37 -0.71 4.79; N 6.80 -2.39 3.61; N 5.13 -1.91 6.04; Ti 5.55 -3.60 4.79; Ru -5.37 4.61 -4.07; Ru -6.71 2.26 -4.08; Ti 0.99 -3.83 7.26; N 1.39 -5.51 6.02; Ru 0.01 -0.04 -8.30; Ti -2.36 3.35 7.26; Ru -4.02 3.84 -6.25; Ru -5.37 1.49 -6.25; N 1.39 0.73 8.43; N -1.52 0.03 8.46; Ti 7.20 -4.04 2.43; Ti 4.71 -0.23 7.27; N 0.57 -2.13 8.45; Ru 1.41 2.29 -8.31; Ru 2.74 -0.09 -8.31; Ru -1.31 2.29 -8.35; Ru -2.70 -0.05 -8.37; Ru 1.38 -2.40 -8.35; Ru -1.33 -2.37 -8.37; Ti 3.89 -3.12 7.27; N 4.30 -4.80 6.03; Ru 5.45 -3.19 -6.25; N -0.68 2.86 8.45; N 3.45 -1.45 8.46; N -2.34 -2.83 8.50; Ti -5.29 2.66 7.26; N -3.63 2.17 8.47; Ru 0.06 4.62 -8.37; Ru -4.03 2.28 -8.37; N 4.27 1.45 8.45; Ru -4.02 -2.40 -8.39; Ti 0.15 -0.45 9.61; Ru 4.10 -2.43 -8.37; N -0.26 -5.01 8.47; N 2.65 -4.34 8.47; Ru -2.66 4.62 -8.37; Ti 0.99 2.38 9.61; Ru -6.72 3.84 -6.25; Ru -5.39 -0.08 -8.36; Ti -1.97 1.73 9.65; Ti 3.02 0.24 9.61; Ti -2.80 -1.09 9.63; Ru -8.07 4.61 -4.08; Ti -0.65 -3.33 9.65; N 7.22 -4.07 6.04; Ti 2.20 -2.68 9.65; Ti 6.80 -2.39 7.30; Ru 1.32 -0.82 -10.40; Ru 0.08 1.56 -10.40; Ru -1.35 -0.73 -10.50; N 6.33 -0.72 8.50; Ti 5.97 -5.28 7.27; N 5.58 -3.63 8.50; Ru 2.76 1.44 -10.40; Ti 3.93 3.13 9.65; Ru -2.66 1.58 -10.50; Ru -6.72 2.27 -8.35; Ru 0.03 -3.15 -10.51; Ru -5.37 4.64 -8.37; Ti 5.05 -1.99 9.63; Ti 1.39 -5.52 9.64; Ru -1.29 3.84 -10.51; Ru 1.50 3.82 -10.50; Ru 4.01 -0.91 -10.50; Ru -2.65 -3.13 -10.53; Ru 2.67 -3.21 -10.50; Ru -4.07 -0.84 -10.53; Ti 5.92 0.99 9.65; Ti 4.31 -4.85 9.65; Ru -4.02 3.85 -10.49; Ru -5.39 1.49 -10.51; Ru 0.06 6.15 -10.53; Ti 8.88 -4.55 7.27; Ru -8.06 4.64 -8.37; Ti 7.31 -4.11 9.63; N 7.65 -5.77 8.46; Ru -6.66 3.81 -10.50"}, "run_times": ["relaxations with the learned potential PET-MAD, which propose the guest's sites, 3 runs (96 to 187 atoms): 90 to 254 s each on 16 vCPUs (AMD EPYC).", "r²SCAN relaxation, 4 runs (96 to 187 atoms): 80 to 395 s each on 8 vCPUs (AMD EPYC, Intel Xeon).", "r²SCAN single point, with a search for lower electronic states, in the DFT code, 2 runs (96 atoms): 664 to 985 s each on 8 vCPUs (AMD EPYC).", "PBEsol stresses of the perfect crystal, for its lattice, in the DFT code (2 atoms): 13 s on 16 vCPUs (AMD EPYC).", "PBEsol single point, with a search for lower electronic states, in the DFT code, 2 runs (96 atoms): 401 to 578 s each on 8 vCPUs (AMD EPYC).", "RPBE stresses of the perfect crystal, for its lattice, in the DFT code (2 atoms): 13 s on 16 vCPUs (AMD EPYC).", "RPBE single point, with a search for lower electronic states, in the DFT code, 2 runs (96 atoms): 588 to 801 s each on 8 vCPUs (AMD EPYC, Intel Xeon).", "r²SCAN relaxation, 8 runs (187 atoms): 218 to 630 s each on 16 vCPUs (AMD EPYC, Intel Xeon).", "r²SCAN single point, with a search for lower electronic states, in the DFT code, 4 runs (187 atoms): 74 to 123 s each on one H200.", "r²SCAN single point, with a search for lower electronic states, in the DFT code, 6 runs (187 atoms): 1,360 to 2,504 s each on 16 vCPUs (AMD EPYC, Intel Xeon).", "r²SCAN single point, with a search for lower electronic states, in the DFT code, in which at least one calculation stopped for want of memory (187 atoms): 1,783 s on 16 vCPUs (AMD EPYC).", "PBEsol single point, with a search for lower electronic states, in the DFT code, 3 runs (187 atoms): 41 to 73 s each on one H200.", "RPBE single point, with a search for lower electronic states, in the DFT code, 2 runs (187 atoms): 41 to 42 s each on one H200.", "RPBE single point, with a search for lower electronic states, in the DFT code, 2 runs (187 atoms): 42 to 76 s each on one H100.", "r²SCAN relaxation, 3 runs (187 atoms): 48 to 51 s each on one H200.", "r²SCAN relaxation, in which at least one calculation stopped for want of memory, 2 runs: 1,098 to 1,387 s each on 16 vCPUs (Intel Xeon).", "r²SCAN relaxation, 2 runs (188 atoms): 875 to 1,767 s each on 32 vCPUs (AMD EPYC, Intel Xeon).", "r²SCAN single point, with a search for lower electronic states, in the DFT code (188 atoms): 3,956 s on 32 vCPUs (Intel Xeon).", "PBEsol single point, with a search for lower electronic states, in the DFT code (187 atoms): 51 s on one H100.", "PBEsol single point, with a search for lower electronic states, in the DFT code (188 atoms): 3,098 s on 32 vCPUs (AMD EPYC).", "RPBE single point, with a search for lower electronic states, in the DFT code (188 atoms): 2,860 s on 32 vCPUs (AMD EPYC)."]}